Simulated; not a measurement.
{"formula": "Mn2IrSi", "space_group": "F-43m", "property": "Mössbauer parameters", "of": {"nucleus": "193Ir"}, "method": {"name": "r²SCAN", "program": "dft", "known_error": "These runs use the DFT code's usual PAW data, as the ground state did."}, "notes": ["The hyperfine field rests on the calculated magnetic order, leaves out its orbital and dipolar parts, which can be as large, and isn't given as a value. It has hardly been tested at this nucleus, and may be several times off.", "Spin–orbit coupling is left out, which can move the gradients at and beside Ir. In our tests it moved some heavy elements' by next to nothing, and Bi's in Bi₂Se₃ by over half.", "The gradients are those of the magnetic state, whose order, uneven filling of the orbitals or slight distortion can give a site a gradient or an asymmetry that the structure's symmetry forbids.", "The remaining notes are on the crystal's structure and ground state.", "r²SCAN can give a metal moments that are too large, or that the real one lacks, and can choose the wrong order.", "r²SCAN's large moments on Mn made several metals' volumes over 5% too large in our tests."], "caution": "The crystal's structure or ground state is in some doubt; see the notes after the results.", "structure": {"cell": {"a": 5.963}, "sites": [["Mn", "4a", 0, 0, 0], ["Mn", "4c", 0.25, 0.25, 0.25], ["Ir", "4b", 0.5, 0.5, 0.5], ["Si", "4d", 0.75, 0.75, 0.75]], "relaxed_in": "r²SCAN", "starting_structure": "a calculated one from the Open Quantum Materials Database"}, "values": {"sites": {"Ir": {"isomer_shift_mm_per_s": 0.21, "quadrupole_splitting_mm_per_s": 0.7, "Vzz_1e21_V_per_m2": 4.53, "asymmetry": 0, "Vzz_axis": "along ⟨111⟩ (along its bonds to Mn and Si)", "contact_hyperfine_field_T": null}}}, "ground_state": {"method": "r²SCAN", "program": "dft", "energy_above_hull_meV_per_atom": 148, "magnetic_order": "antiferromagnetic", "kind_of_order_is_decided_in_this_method": false}, "notes_on_the_results": {"notes": ["The parameters are for atoms at rest. Velocities are for the γ ray of 73 keV. The splitting has the sign of eQVzz, for the ground level's tabulated quadrupole moment Q of +751 mb (Stone, IAEA, INDC(NDS)-0833, 2021).", "At Ir the calculation gives a contact hyperfine field of size 0.4 T.", "By Löwdin's projections in the DFT code, Ir's d orbitals hold 8.18 electrons, and dxy + dx²−y² − (dxz + dyz)/2 − dz² is +0.01, with z along the axis of Vzz. These counts move charge from anions to cations, so they compare only between sites with like neighbours, and to about 0.03 electron. A positive imbalance makes Vzz more positive, but uneven p orbitals, which aren't counted, often outweigh it.", "The isomer shift is against Ir metal, from the density at the nucleus by a straight line that is fitted to the measured shifts of 7 sites. So few sites make the known error itself unsure, and five of them are complex ions, which we calculated in salts of our own choice.", "The structure's symmetry would allow no gradient at Ir, but the magnetic order, or a distortion too slight to be shown, breaks that symmetry.", "The remaining notes are on the crystal's structure and ground state.", "The magnetic order is undecided, since the lowest states are too close to rank with confidence.", "In its magnetic order, a distortion strains the crystal by up to 0.3% and shifts atoms by up to 0.03 Å, which is averaged out in the structure that is given."]}, "run_times": {"this_property": ["r²SCAN single point with electric field gradients (8 atoms, 4,000 k-points, spin-polarised): 5.8 min on 4 vCPUs (Intel Xeon).", "r²SCAN single point with electric field gradients on a coarser k-mesh as a check (8 atoms, 2,025 k-points, spin-polarised): 4.1 min on 4 vCPUs (Intel Xeon).", "r²SCAN single point (8 atoms, 864 k-points, spin-polarised): 2.3 min on 4 vCPUs (AMD EPYC).", "Together these used 49 vCPU-minutes."]}}